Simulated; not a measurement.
{"formula": "TiPdPtGa", "space_group": "F-43m", "property": "Bader charges", "method": {"name": "r²SCAN, with Bader's analysis of the density", "program": "our DFT code", "known_error": "In our tests on over 100 crystals, our DFT code's and VASP's mean charges of an element differed by 0.01 e in the median, and by about 0.3 e at most, in perchlorates, where our DFT code's match a calculation with all the electrons."}, "notes": ["A Bader charge is not an oxidation state: in a salt it's usually smaller, and in an alloy it also counts how the atoms share the space.", "Our own script averages the atoms' charges, and gives any maximum of the density on a bond between two like atoms of a non-metal or metalloid to those atoms.", "Electrons between the atoms, as in an electride, count as an atom's unless the density has a maximum there.", "The values leave out spin–orbit coupling."], "values": {"mean_charges_e": {"Ti": 1.58, "Pd": -0.69, "Pt": -1.37, "Ga": 0.49}, "mean_basin_volumes_Å3": {"Ti": 9.4, "Pd": 17.3, "Pt": 21.1, "Ga": 12.4}}, "structure": {"cell": {"a": 6.222}, "sites": [["Ti", "4a", 0, 0, 0], ["Pd", "4c", 0.25, 0.25, 0.25], ["Pt", "4d", 0.75, 0.75, 0.75], ["Ga", "4b", 0.5, 0.5, 0.5]], "relaxed_in": "r²SCAN", "starting_structure": "a calculated one from the Alexandria database"}, "ground_state": {"method": "r²SCAN", "program": "our DFT code", "energy_above_hull_meV_per_atom": 53, "magnetic_order": "none"}, "run_times": {"this_property": ["Our DFT code, r²SCAN single point with Bader charges (4 atoms, 15×15×15 k-mesh): 29 s on 4 vCPUs (Intel Xeon)."]}}